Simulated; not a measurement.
{"formula": "Sc4PtZn3", "space_group": "Pmmm", "property": "orbital make-up of the electronic states", "method": {"name": "r²SCAN, with Löwdin's projections of the states", "program": "our DFT code", "known_error": "In our tests on 61 crystals, our DFT code and VASP agreed within 0.05 eV on a centre and 1 point on a share nine times in ten, but another choice of orbitals often changes a share by 10 to 60% of itself, and typically moves a centre by 0.1 eV, or by 0.3 for an early metal's d and 0.7 for a metal's p."}, "notes": ["Our DFT code projects the states on free atoms' orbitals, made orthogonal by Löwdin's method, and our own script averages over energy, so counts and shares are approximate.", "A shell's centre is the mean energy of the middle 80% of its filled states, over all its element's atoms, and its marks are the means around their 10% and 90% points. Its count includes its share of the bonds, so a formally empty shell has one too.", "In our tests against measurement (in arXiv:1505.05245 and arXiv:2007.11150), r²SCAN put the d states of Zn and Cd 1.6 to 3.2 eV too high.", "Energies are from the Fermi level, and states are counted down to −12 eV, or −17 for Sc 3d and Zn 3d. A shell may have gaps between its marks, so its centre is a mean and needn't be a level. Weight in a distant band can pull a mark far out, and the centre too.", "Densities of states are of both spins, and are converged to about 5%, except beside narrow peaks and in dips. Those at the Fermi level are averaged over about 0.1 eV, so beside a steep edge they take in its tail.", "The rest of the states lies in shells that aren't named, such as most elements' outer s, or in no orbital, as between the atoms. Most metals' empty p shells aren't projected on, so their neighbours' counts and shares take in part of that weight.", "The d shell of Sc is wide enough to take in part of the neighbours' states, so its weight in the filled states and at the Fermi level can be too high.", "These states are calculated without spin–orbit coupling, which would split Pt 5d."], "values": {"filled_shells": {"Sc 3d": {"electrons_per_atom": 2.1, "centre_eV": -1.88, "lower_mark_eV": -4.9, "upper_mark_eV": -0.2}, "Pt 5d": {"electrons_per_atom": 9.0, "centre_eV": -3.81, "lower_mark_eV": -4.7, "upper_mark_eV": -2.7}, "Zn 3d": {"electrons_per_atom": 9.9, "centre_eV": -7.28, "lower_mark_eV": -7.4, "upper_mark_eV": -7.1}}, "states_at_the_fermi_level_per_eV_per_atom": 0.57, "mean_states_per_eV_per_atom_in_ranges_from_the_fermi_level": {"−1.5 to 0 eV": 0.62, "−0.3 to 0 eV": 0.62, "0 to 0.3 eV": 0.57, "0 to 1.5 eV": 0.85}, "shares_at_the_fermi_level_percent": {"Sc 3d": 70, "Pt 5d": 3, "Zn 3d": 1, "the rest": 26}, "states_at_the_fermi_level_per_eV_per_atom_of_its_element": {"Sc 3d": 0.8, "Pt 5d": 0.12, "Zn 3d": 0.016}}, "structure": {"cell": {"a": 3.339, "b": 4.669, "c": 9.336}, "sites": [["Sc", "1a", 0, 0, 0], ["Sc", "1c", 0, 0, 0.5], ["Sc", "2r", 0, 0.5, 0.2429], ["Pt", "1f", 0.5, 0.5, 0], ["Zn", "1h", 0.5, 0.5, 0.5], ["Zn", "2s", 0.5, 0, 0.2544]], "relaxed_in": "r²SCAN", "starting_structure": "a calculated one from the Alexandria database"}, "ground_state": {"method": "r²SCAN", "program": "our DFT code", "energy_above_hull_meV_per_atom": 3, "magnetic_order": "none"}, "notes_on_the_results": {"notes": ["Within 1.5 eV of the Fermi level the density of states, per eV and atom and averaged over about 0.1 eV, is highest (1.36) at the upper end of that range. Within 1.5 eV of the Fermi level it is lowest (0.55) at +0.05 eV."]}, "run_times": {"this_property": ["Our DFT code, r²SCAN single point with density of states (8 atoms, 352 k-points, 1,960-point k-mesh for the density of states): 21 s on 16 vCPUs (AMD EPYC)."]}}